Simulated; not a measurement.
{"formula": "CaScPt2Ga2", "space_group": "P-3m1", "property": "plasma frequency and Fermi velocity", "method": {"name": "r²SCAN", "program": "The DFT code and BoltzTraP2 26.3.1", "known_error": "In our tests on 28 metals, its plasma frequencies missed the measured ones by 13% in the median and were mostly too high, most of all in the magnets Fe and FeSn, at 1.7 and 2.6 times the measured."}, "notes": ["BoltzTraP2 interpolated the bands from 523 irreducible k-points. The sums over the Fermi surface are at 300 K, without spin–orbit coupling. The plasma frequency is Drude's, unscreened. All electrons are taken to have one mean free path λ, which isn't calculated. Correlations that make electrons heavier are left out."], "values": {"plasma_frequency_eV": 5.02, "rms_fermi_velocity_1e5_m_per_s": 5.8, "resistivity_times_mean_free_path_1e-16_ohm_m2": 12.2, "lowest_plasma_frequency_eV": 3.69, "highest_plasma_frequency_eV": 5.57, "resistivity_times_mean_free_path_along_best_axis_1e-16_ohm_m2": 10.3, "resistivity_times_mean_free_path_along_worst_axis_1e-16_ohm_m2": 19.1}, "structure": {"cell": {"a": 4.371, "c": 7.013}, "sites": [["Ca", "1a", 0, 0, 0], ["Sc", "1b", 0, 0, 0.5], ["Pt", "2d", "1/3", "2/3", 0.2981], ["Ga", "2d", "1/3", "2/3", 0.7096]], "relaxed_in": "r²SCAN", "starting_structure": "a calculated one from the Alexandria database"}, "ground_state": {"method": "r²SCAN", "program": "dft", "energy_above_hull_meV_per_atom": 19, "magnetic_order": "none"}, "notes_on_the_results": {"notes": ["The plasma frequency is 5.57 eV in the ab plane and 3.69 along c, with a root mean square of 5.02. On their own k-mesh, these sums have 0.55 states per eV and atom at the Fermi level.", "The resistivity times λ is 10.3 × 10⁻¹⁶ Ω m² in the ab plane and 19.1 along c, with a harmonic mean of 12.2."]}, "run_times": {"this_property": ["r²SCAN single point with band energies, 2 runs (6 atoms, 450 k-points): 13 s (bands at 82 k-points) and 21 s (bands at 238 k-points) on 4 vCPUs (AMD EPYC).", "r²SCAN single point with band energies, 3 runs (6 atoms, 450 k-points): from 9 s (bands at 320 k-points) to 12 s (bands at 523 k-points) on 16 vCPUs (AMD EPYC), summing to 32 s.", "BoltzTraP2, band interpolation and Boltzmann transport, 3 runs (6 atoms, 6 bands): from 6 s (82 irreducible k-points) to 10 s (523 irreducible k-points) on 4 vCPUs (AMD EPYC), summing to 25 s.", "Together these used 12 vCPU-minutes."]}}